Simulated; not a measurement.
{"property": "capture of carriers at a defect's level", "host": "4H-SiC", "formula": "SiC", "space_group": "P6_3mc", "defect": "Ga on a site of Si next to an interstitial C", "symbol": "Ga_Si–C_i", "level": "(+1/0)", "lies_on": "the hexagonal site of Si", "method": "Every value is calculated by DFT, and not measured, in our plane-wave PAW DFT code. Each is under its method's name: the screened hybrid HSE06; DD-r²SCAN, which is r²SCAN with a share of 1/ε∞ = 0.151 of unscreened exact exchange; the middle-range hybrid HISS; or plain r²SCAN, whose gap is too narrow. The cell has 160 sites, on r²SCAN's lattice, with a shifted 2×2×2 k-mesh and smooth cutoffs centred on 390 eV (HSE06, DD-r²SCAN, HISS and r²SCAN). Each charge's start came from a search of many sites, shapes and spins in r²SCAN and HSE06, on an earlier build. HSE06 relaxed those starts. To find two states that a downhill path joins, one charge's structure is then given the other charge and relaxed. Each method relaxed both states at those spins, and followed each along the line through the minima, with closed shells kept unpolarised. Lower electronic states were searched for at both minima's structures, and not at the other points. The points take a looser SCF tolerance than the default, which moved a test's energy by under 0.2 meV. Where the carrier leaves its orbital on the defect, the difference of the two curves is extended as a straight line. Levels have Kumagai and Oba's correction (Phys. Rev. B 89, 195205), and count from that method's own band edges. The ions beyond the cell are added, as a second vibration that a point charge displaces, to the relaxation energies, Huang–Rhys factors, light, barriers and cross-sections. Cross-sections follow Alkauskas, Yan and Van de Walle (Phys. Rev. B 90, 075202), on each method's anharmonic curves. All take HSE06's electron–phonon coupling with the bands within 26 meV of the edge, uncorrected for the cell's charge, and a point charge's Sommerfeld factor at HSE06's harmonic mean mass. That analysis is by our own code. There is no spin–orbit coupling, dispersion term, vibrational entropy or narrowing of the gap by vibrations.", "lab_check": {"result": "This kind missed most of the marks that were set before it was compared with measurements. Only its levels passed. The figures are HSE06's, mostly for Si, Ge and GaN, and no gate oxide or silicon nitride was checked.", "levels": "Passed in HSE06 and DD-r²SCAN, and missed in the other two. 55 of 57 were found, and missed by 0.13 eV on average (10% of the gap), and by up to 0.67. DD-r²SCAN's missed by 0.13, HISS's by 0.18 and r²SCAN's by 0.28. Differences within a host missed by 0.14 eV, which is 90% of their mean size, though those over 0.2 eV had the right sign in 93% of pairs. The only three in oxides (Ga₂O₃ and ZnO) were all about 0.4 eV too shallow (34 to 71% of their depth). HSE06's gaps of GaN and AlN are 8% too narrow, and the other hybrids' 5 to 16% too wide. Oxides' gaps may be further off.", "relaxation_energies": "Missed. 20 were too large by 0.17 eV on average (53% of the measured mean), as an offset and not a factor, and the other hybrids' were larger still. In GaN about 0.07 eV of that comes from how the measured ones are defined. Changes within a host were good to 28%, and those over 0.1 eV had the right sign in 96% of pairs. Ten phonon energies were 37% too low, largely as they leave out the ions beyond the cell.", "light": "Missed. All 16 energies were too low, by 0.45 eV on average (17%; DD-r²SCAN's missed by 12% and HISS's by 11%) and by up to 1.3 in ZnO, though changes over 0.2 eV within a host all had the right sign. Ten widths in GaN were within 11% on average, but their order was unreliable.", "cross_sections": "Missed badly. 30 of 44 got a value. The 16 that release under three times their relaxation energy were off by a median factor of 10, and by up to 10⁵. The other 14 were off by a median factor of about 6,000, and by up to 10¹⁰ or more, nearly all too low, as were all 7 at attractive centres.", "barriers": "Missed. The cross-sections' own had a value for only 11, which missed by 0.02 eV on average, or as much as their size. Of the 16 classical barriers on the curves, 8 were under 0.1 eV, and the rest were 0.12 to 2.3 eV. So a high barrier or a small cross-section here doesn't show that the real capture is slow."}, "known_error": "A random sample, of 69 levels of 25 defects, was repeated in HSE06 in a cell about twice as large, at one k-point. In gaps over 2 eV the levels moved by 0.3% of the gap on average, the relaxation energies by 1.5% of their mean and the barriers by 5% of theirs. In narrower gaps those were 1.3%, 7% and 27%, the last mostly in a few cases. Cross-sections typically moved under twofold, but at worst by over 10⁵ (in Ge). By the later, fuller set of those repeats, about one in nine distances between the minima, and one in seven Huang–Rhys factors, moved by 10% or more. Searching 26 crossings in all coordinates changed their barriers by about 20% of their mean, and lowered 5 by over 0.1 eV. In a small cell, VASP's HSE06 repeated 172 sums of the two relaxation energies to 0.3% of their mean in the wider gaps, and to 0.5% in the narrower. In one more it ended in another electronic state, and was 55% higher. A barrier that rests on an extended curve is rough. Searching 61 defects again, with three times the random moves, found a lower state at 7 of their 183 stable charges (4%).", "definitions": "Q is the mass-weighted distance along the straight line from the higher charge's minimum (x = 0) to the lower's (x = 1). A charge's relaxation energy is its energy at the other's structure above its own minimum. Its phonon energy is from the cell's curvature along Q about that minimum, and its Huang–Rhys factor counts the phonons in its relaxation. A barrier on the curves is the least classical energy at which the two states meet, with the carrier at its band's edge. Tunnelling or a crossing off the line can make a real activation energy far lower, and a repulsive centre's field adds to it. Marcus's is (released − λ)²/4λ, for the mean relaxation energy λ, where the two are within twofold. A capture is inverted if it releases more than the final charge's relaxation energy. Light's energies are vertical ones, between the level and that band's edge. They're given where they lie in the gap and both charges keep the carrier on the defect, and don't show that it glows. A width is at half height, for a Gaussian. It takes one vibration along the line for all those in the cell, and so is narrower than they would give wherever soft and stiff ones both take part. A cross-section is for direct capture by many phonons alone, into one final structure, and is the coefficient over √(3kT/m), with the density-of-states mass. It leaves out capture through excited or hydrogen-like states, other vibrations, Auger capture and light, so a real one can be far larger. The carrier is taken to be in its band, though many oxides trap holes by themselves. A host's atom between the sites, with an empty site beside it, has sometimes just swung aside by about 1 Å, with its bonds whole. A small v is a vacancy.", "notes_with_values_in_HSE06_unless_they_name_another_method": ["Some of these results are doubtful; see the notes after them."], "band_gap_eV": {"HSE06": 3.14, "DD-r²SCAN": 3.5, "HISS": 3.68, "r²SCAN": 2.61}, "level_above_valence_band_eV": {"HSE06": 1.74, "DD-r²SCAN": 1.82, "HISS": 1.93, "r²SCAN": 1.39}, "distance_between_the_minima_u½Å": {"HSE06": 1.62, "DD-r²SCAN": 1.17, "HISS": 1.32, "r²SCAN": 1.08}, "longest_move_of_an_atom_Å": {"HSE06": 0.28, "DD-r²SCAN": 0.15, "HISS": 0.18, "r²SCAN": 0.14}, "part_of_each_relaxation_energy_from_ions_beyond_the_cell_eV": 0.09, "states": [{"charge": 1, "net_spin_μB": 0, "structure_in_HSE06": "One Ga lies on a 4-fold site of Si, with 5 C at 1.95 to 2.45 Å. One C lies 0.66 Å from a 4-fold site of C, with 1 C at 1.24 Å, 1 Si at 1.80 Å and 1 Ga at 2.11 Å. Those two atoms are 2.11 Å apart. Of the host's other atoms, these have drawn apart: Si–C from 1.89 to 2.81 Å.", "relaxation_energy_eV": {"HSE06": 0.62, "DD-r²SCAN": 0.51, "HISS": 0.59, "r²SCAN": 0.45}, "phonon_energy_meV": {"HSE06": 40, "DD-r²SCAN": 48, "HISS": 46, "r²SCAN": 49}, "Huang_Rhys_factor": {"HSE06": 14.0, "DD-r²SCAN": 9.4, "HISS": 12.0, "r²SCAN": 8.0}}, {"charge": 0, "net_spin_μB": 1, "structure_in_HSE06": "One Ga lies on a 4-fold site of Si, with 5 C at 1.96 to 2.28 Å. One C lies 0.68 Å from a 4-fold site of C, with 1 C at 1.28 Å, 1 Si at 1.74 Å and 1 Ga at 2.17 Å. Those two atoms are 2.17 Å apart. Of the host's other atoms, these have drawn apart: Si–C from 1.89 to 2.87 Å.", "relaxation_energy_eV": {"HSE06": 0.47, "DD-r²SCAN": 0.46, "HISS": 0.53, "r²SCAN": 0.4}, "phonon_energy_meV": {"HSE06": 46, "DD-r²SCAN": 52, "HISS": 52, "r²SCAN": 51}, "Huang_Rhys_factor": {"HSE06": 9.0, "DD-r²SCAN": 8.0, "HISS": 9.3, "r²SCAN": 6.9}}], "electron_capture": {"reaction": "Ga_Si–C_i(+1) + e⁻ → Ga_Si–C_i(0)", "centre": "attractive", "energy_released_eV": {"HSE06": 1.4, "DD-r²SCAN": 1.68, "HISS": 1.75, "r²SCAN": 1.22}, "barrier_rests_on_an_extended_curve_in": "DD-r²SCAN", "barrier_on_the_curves_eV": {"HSE06": "not found, as the level stops moving"}, "Marcus's_barrier_eV": {"HSE06": 0.33, "DD-r²SCAN": 0.73, "HISS": 0.62, "r²SCAN": 0.37}, "emitted_light_eV": {"HSE06": 0.93, "DD-r²SCAN": 1.22, "HISS": 1.22, "r²SCAN": 0.82}, "its_width_at_0_K_eV": {"HSE06": 0.3, "DD-r²SCAN": 0.38, "HISS": 0.38, "r²SCAN": 0.36}, "absorbed_light_that_frees_the_carrier_eV": {"HSE06": 2.02, "DD-r²SCAN": 2.19, "HISS": 2.34, "r²SCAN": 1.67}, "doubts_on_the_cross_section": "An attractive centre often captures much faster through its hydrogen-like states.", "direct_multiphonon_cross_section_at_300_K_cm²": {"DD-r²SCAN": 3.5e-20, "HISS": 4.2e-20, "r²SCAN": 1.9e-17}, "its_range_among_the_hybrids_in_decades": 0.1, "in_HSE06": {"coupling_eV_per_u½Å": 0.045, "coupling_taken_at": "Ga_Si–C_i(0)", "Sommerfeld_factor_at_300_K": 9.5}}, "hole_capture": {"reaction": "Ga_Si–C_i(0) + h⁺ → Ga_Si–C_i(+1)", "centre": "neutral", "energy_released_eV": {"HSE06": 1.74, "DD-r²SCAN": 1.82, "HISS": 1.93, "r²SCAN": 1.39}, "Marcus's_barrier_eV": {"HSE06": 0.65, "DD-r²SCAN": 0.92, "HISS": 0.83, "r²SCAN": 0.54}, "emitted_light_eV": {"HSE06": 1.12, "DD-r²SCAN": 1.31, "HISS": 1.34, "r²SCAN": 0.94}, "its_width_at_0_K_eV": {"HSE06": 0.44, "DD-r²SCAN": 0.43, "HISS": 0.46, "r²SCAN": 0.4}, "absorbed_light_that_frees_the_carrier_eV": {"HSE06": 2.21, "DD-r²SCAN": 2.29, "HISS": 2.47, "r²SCAN": 1.79}, "doubts_on_the_cross_section": "With the coupling at Ga_Si–C_i(0) instead, HSE06 gives 1.2e-21 cm².", "direct_multiphonon_cross_section_at_300_K_cm²": {"HSE06": 2.1e-20, "DD-r²SCAN": 4.5e-22, "HISS": 1.1e-21, "r²SCAN": 6.8e-20}, "its_range_among_the_hybrids_in_decades": 1.7, "in_HSE06": {"coupling_eV_per_u½Å": 0.0062, "coupling_taken_at": "Ga_Si–C_i(+1)", "Sommerfeld_factor_at_300_K": 1.0, "coefficient_at_300_K_cm³_per_s": 1.9e-13, "cross_section_cm²": {"150 K": 1.2e-20, "450 K": 5e-20}, "its_activation_energy_near_300_K_eV": 0.04}}, "agreement_between_methods": {"the_level_lies": {"in the gap's upper half": "HSE06, DD-r²SCAN, HISS and r²SCAN"}, "the_lower_barrier_on_the_curves_is": {"the hole's": "DD-r²SCAN, HISS and r²SCAN"}, "the_electron's_capture_is": {"inverted": "HSE06, DD-r²SCAN, HISS and r²SCAN"}, "the_hole's_capture_is": {"inverted": "HSE06, DD-r²SCAN, HISS and r²SCAN"}, "range_of_λ_among_the_hybrids_as_percent_of_its_mean": 14}, "atoms_in_HSE06": {"orbital_that_takes_the_carrier": "By Löwdin's projections at x = 0.5 and one k-point, which can make like atoms differ, it has 54% on C1 (mostly p), 10% on C2 (mostly p) and 6% on Si2 (mostly p), and 4% on the half of the atoms that is furthest from the defect.", "bonds_and_near_distances_that_change_most_Å_from_+1_to_0": ["Si3–C1 2.591 → 2.320", "Ga1–C2 2.455 → 2.284", "Si2–C2 1.877 → 1.811", "Si1–C1 1.801 → 1.737", "C1–Ga1 2.114 → 2.166", "C1–C2 1.241 → 1.280"], "columns": "atom | place at x = 0, in Å from the defect's middle | move to x = 1, in Å | moments at x = 0 and 1, in μB | Bader charges likewise", "nearest_atoms": ["C1 | -0.73 -0.42 -0.64 | -0.24 0.13 -0.04 | 0.00 0.44 | -0.82 -1.01", "Ga1 | 0.73 0.42 0.64 | -0.09 -0.05 -0.03 | 0.00 0.01 | 1.33 1.33", "C2 | -1.38 -0.80 0.35 | 0.07 -0.02 0.09 | 0.00 0.11 | -1.03 -1.36", "Si1 | -0.97 -0.56 -2.42 | 0.01 0.03 0.01 | 0.00 0.07 | 2.92 2.93", "C3 | 2.15 -0.67 -0.13 | -0.03 0.01 0.00 | 0.00 0.00 | -2.59 -2.61", "C4 | 0.50 2.20 -0.13 | 0.00 -0.01 0.00 | 0.00 0.01 | -2.59 -2.60", "C5 | 0.49 0.28 2.57 | -0.01 0.00 0.00 | 0.00 0.00 | -2.58 -2.58", "Si2 | -1.06 -2.61 0.70 | 0.02 0.03 0.02 | 0.00 0.06 | 2.87 2.88", "Si3 | -2.80 0.38 0.70 | 0.08 -0.04 0.01 | 0.00 0.06 | 2.87 2.88"]}, "curves_in_HSE06": {"columns": "x | Q in u½Å | the cell's energy in eV above its own minimum, of Ga_Si–C_i(+1) | of Ga_Si–C_i(0). Brackets mark a point that the curve leaves out, as one charge's electrons are changing their state there or before it, and a dash one that wasn't obtained.", "points": ["-1.83 | -2.96 | 2.602 | (3.051)", "-1.41 | -2.29 | 1.429 | 1.954", "-1.01 | -1.64 | 0.655 | 1.228", "-0.54 | -0.87 | 0.161 | 0.722", "0.00 | 0.00 | 0.000 | 0.384", "0.25 | 0.41 | 0.031 | 0.251", "0.50 | 0.81 | 0.123 | 0.130", "0.75 | 1.22 | 0.287 | 0.037", "1.00 | 1.62 | 0.536 | 0.000", "1.50 | 2.43 | 1.342 | 0.205", "1.84 | 2.98 | 2.130 | 0.620", "2.23 | 3.61 | 3.253 | 1.394", "2.66 | 4.31 | (4.664) | 2.564"]}, "host_crystal": {"primitive_cell_Å": ["3.0779 0.0000 0.0000", "-1.5390 2.6655 0.0000", "0.0000 0.0000 10.0772"], "supercell_matrix": [[0, 4, 0], [2, -1, -1], [-5, -2, 0]], "nearest_image_Å": 12.3, "means_over_directions_in_r²SCAN": {"optical_permittivity": 6.64, "static_permittivity": 10.0, "mean_longitudinal_optical_phonon_meV": 121}, "masses_of_one_band_and_valley_in_HSE06": {"electron": {"density_of_states": 0.35, "harmonic_mean": 0.34}, "hole": {"density_of_states": 1.6, "harmonic_mean": 0.68}}}, "notes_on_the_results": {"notes_with_values_in_HSE06_unless_they_name_another_method": ["This Ga_Si–C_i(0) lies 0.17 eV above the lowest that was found at that charge, which lies on the quasi-cubic site of Si. The level between the two charges' lowest states, which needs a change of site, is at 1.57 eV from the valence band's edge.", "In HSE06 the level stops moving along the line before it reaches the conduction band. An excited state, which an extended curve may follow, or other motions could still take it there, so this doesn't show that electrons are captured slowly."]}, "run_times": ["HSE06 relaxation and search for lower electronic states in our DFT code, 4 runs (161 atoms): 23 to 31 s each on one H100.", "HSE06 in our DFT code: both charges' relaxations, the points of both curves, and the searches for lower electronic states (161 atoms): 184 s on one H100.", "HSE06 relaxation of the perfect supercell, and band edges in the primitive cell, in our DFT code (160 atoms): 12 s on one H200.", "HSE06 electron–phonon couplings with the band edges in our DFT code (161 atoms): 113 s on one H100.", "DD-r²SCAN in our DFT code: both charges' relaxations, the points of both curves, and the searches for lower electronic states (161 atoms): 215 s on one H100.", "DD-r²SCAN relaxation of the perfect supercell, and band edges in the primitive cell, in our DFT code (160 atoms): 15 s on one H100.", "HISS in our DFT code: both charges' relaxations, the points of both curves, and the searches for lower electronic states (161 atoms): 213 s on one H100.", "HISS relaxation of the perfect supercell, and band edges in the primitive cell, in our DFT code (160 atoms): 33 s on one H200.", "r²SCAN in our DFT code: both charges' relaxations, the points of both curves, and the searches for lower electronic states (161 atoms): 895 s on 32 vCPUs (AMD EPYC 9755).", "r²SCAN relaxation of the perfect supercell, and band edges in the primitive cell, in our DFT code (160 atoms): 17 s on 32 vCPUs (AMD EPYC)."]}